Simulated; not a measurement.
{"formula": "Cu8O7", "space_group": "Cm", "property": "lattice thermal conductivity", "of": {"temperature_K": 300}, "method": {"name": "the phonons' Boltzmann equation with three-phonon, four-phonon and isotope scattering but none by electrons or spins, and wave-like tunnelling between branches, on forces from r²SCAN", "program": "The DFT code, phono3py 4.13 and FourPhonon 1.3, with our own scripts for the force constants", "known_error": "In our test on six metals, against the lattice's part in published calculations that have the electrons' scattering, three came within 15% and three were about 2 to 4 times too high, and four carbides and nitrides that we checked for their high values were 4 to 9 times too high."}, "notes": ["The conductivity is a mean over directions, for the perfect lattice as it is at 0 K, whether or not that survives to this temperature.", "The force constants were fitted to the forces in 142 randomly displaced supercells, without the long-range forces of Born charges, which need a gap.", "The forces are those of the ferrimagnetic state that was calculated, at 0 K. Heat that the spins carry is left out, and so is their scattering of phonons. That scattering would lower the lattice's part, above all where the spins are disordered.", "In r²SCAN the crystal has no gap, or one of under 0.1 eV. Heat that electrons carry, which is most of a good metal's, is left out, and so is their scattering of phonons. In our test, InAs, InSb and black phosphorus, whose calculated gaps are under 0.1 eV, came within 13% of their measured conductivities. Cu, TiC and θ-TaN came within 15% of the lattice's part in published calculations that have that scattering, but W was 4 times as high. Al was about 2 to 3.5 times as high as published even without it. TiN, HfN, TaC and NbC, which were checked for their high values, were 4 to 9 times as high as published lattice parts.", "The strongest bonds set the cubic forces' share, which says little of a loosely held atom.", "The carriers' medians are weighted by the heat that each mode carries, and that of the free path needn't be the product of the other two. These medians follow whichever modes still carry the heat, so more scattering can raise them.", "Branches are counted from the lowest at each wavevector.", "The phonons' mesh has 378 wavevectors, and a listed mode's share of the heat is that of all its equivalent wavevectors together. The modes nearest Γ also stand for the longer waves that the mesh misses, so their shares, and those of the lowest frequencies, depend on the mesh.", "Tunnelling between branches is in the conductivity, and is left out of the shares of the heat and of the medians.", "An element's sites are numbered in the order in which the structure lists them.", "The heat capacity and the diffusivity too are the vibrations' alone.", "The supercells' electrons are smeared by 0.2 eV, which weakens any anomaly that comes from the Fermi surface.", "Wavevectors q are in the reciprocal axes of the conventional cell.", "The remaining notes are on the crystal's structure and ground state.", "r²SCAN binds monovalent Cu in oxides too weakly against divalent Cu and the metal, by about 0.1 eV for each Cu atom in our test against measurement. So it makes Cu₂O unstable against CuO and Cu, though the real one is stable.", "Without a U, r²SCAN can turn an insulating oxide or halide with moments into a metal.", "r²SCAN can give a metal moments that are too large, or that the real one lacks, and can choose the wrong order."], "caution": "The crystal's structure or ground state is in some doubt; see the notes after the results.", "structure": {"cell": {"a": 11.775, "b": 5.762, "c": 5.724, "beta": 120.57}, "sites": [["Cu", "2a", 0, 0, 0], ["Cu", "2a", 0.2394, 0, 0.4792], ["Cu", "2a", 0.4833, 0, 0.0041], ["Cu", "2a", 0.7452, 0, 0.5123], ["Cu", "4b", 0.2365, 0.2459, 0.0183], ["Cu", "4b", 0.4941, 0.25, 0.5019], ["O", "2a", 0.0627, 0, 0.369], ["O", "2a", 0.2993, 0, 0.9114], ["O", "2a", 0.4199, 0, 0.6184], ["O", "2a", 0.5601, 0, 0.3906], ["O", "2a", 0.6704, 0, 0.1207], ["O", "2a", 0.8089, 0, 0.8906], ["O", "2a", 0.932, 0, 0.6249]], "relaxed_in": "r²SCAN", "starting_structure": "a calculated one from the Materials Project"}, "values": {"conductivity_W_per_m_K": 9.2, "conductivity_by_axis_W_per_m_K": {"a": 7.7, "b": 12, "c": 7.0}, "principal_conductivities_W_per_m_K": [7.0, 8.2, 12], "isotopically_pure_conductivity_W_per_m_K": 9.3, "conductivity_in_100_nm_grains_W_per_m_K": 6.1, "conductivity_by_axis_within_one_100_nm_grain_W_per_m_K": {"a": 4.9, "b": 8.5, "c": 4.5}, "frequency_below_which_heat_is_carried_in_100_nm_grains_cm-1": {"50%": 62, "90%": 168}, "percent_of_heat_by_the_lowest_three_branches_in_100_nm_grains": 76, "lattice_thermal_diffusivity_mm2_per_s": 3.1, "isochoric_heat_capacity_MJ_per_m3_K": 2.99, "heat_carriers": {"median_free_path_nm": 46, "median_speed_km_per_s": 3.2, "median_lifetime_ps": 14, "percent_of_heat_capacity_that_carries_half_the_heat": 1.4}, "frequency_below_which_heat_is_carried_cm-1": {"50%": 56, "90%": 123}, "percent_of_heat_by_frequency_cm-1": {"0 to 20": 7, "20 to 40": 10, "40 to 60": 42, "60 to 80": 25, "80 to 100": 5, "100 to 120": 1, "120 to 140": 2, "140 to 160": 1, "160 to 180": 1, "180 to 200": 1, "over 200": 5}, "percent_of_heat_by_branch": {"1": 30, "2": 32, "3": 20, "4": 6, "5": 0, "6": 0, "7 to 45": 11}, "modes_that_carry_the_most_heat": [{"branch": 2, "at": "q = (2/9, 1/7, −1/9)", "equivalent_wavevectors": 4, "frequency_cm-1": 37, "speed_km_per_s": 3.2, "lifetime_ps": 41, "percent_of_heat": 1.8}, {"branch": 3, "at": "q = (2/9, 0, −1/9)", "equivalent_wavevectors": 2, "frequency_cm-1": 49, "speed_km_per_s": 6.2, "lifetime_ps": 21, "percent_of_heat": 1.8}, {"branch": 2, "at": "q = (1/9, 0, 1/9)", "equivalent_wavevectors": 2, "frequency_cm-1": 17, "speed_km_per_s": 3.2, "lifetime_ps": 52, "percent_of_heat": 1.8}, {"branch": 3, "at": "q = (0, 1/7, 0)", "equivalent_wavevectors": 2, "frequency_cm-1": 45, "speed_km_per_s": 5.1, "lifetime_ps": 24, "percent_of_heat": 1.7}, {"branch": 2, "at": "q = (1/9, 1/7, 1/9)", "equivalent_wavevectors": 4, "frequency_cm-1": 42, "speed_km_per_s": 3.5, "lifetime_ps": 26, "percent_of_heat": 1.6}, {"branch": 3, "at": "q = (1/9, 0, 1/9)", "equivalent_wavevectors": 2, "frequency_cm-1": 52, "speed_km_per_s": 4.8, "lifetime_ps": 21, "percent_of_heat": 1.5}, {"branch": 3, "at": "q = (1/9, 1/7, 1/9)", "equivalent_wavevectors": 4, "frequency_cm-1": 56, "speed_km_per_s": 3.9, "lifetime_ps": 20, "percent_of_heat": 1.5}, {"branch": 1, "at": "q = (1/3, 1/7, 0)", "equivalent_wavevectors": 4, "frequency_cm-1": 32, "speed_km_per_s": 3.1, "lifetime_ps": 33, "percent_of_heat": 1.5}], "heat_capacity_weighted_anharmonic_linewidth_percent_of_frequency": 2.0, "cubic_forces_at_classical_thermal_displacements_percent_of_harmonic": 20, "four_phonon_percent_of_heat_carrying_phonons_scattering": 13, "tunnelling_percent_of_conductivity": 4}, "ground_state": {"method": "r²SCAN", "program": "dft", "energy_above_hull_meV_per_atom": 76, "magnetic_order": "ferrimagnetic", "kind_of_order_is_decided_in_this_method": false}, "notes_on_the_results": {"notes": ["The direction of the lowest principal value lies 12° from c.", "The conductivity would be 16% higher without four-phonon scattering, and 1% lower in the relaxation-time approximation.", "Our own correction for the longest sound waves, which phono3py's mesh samples poorly, gives 11% of the conductivity.", "The grains' walls are taken to scatter every phonon. The conductivity in grains includes 0.34 W/(m K) of tunnelling, which was calculated again with the walls' scattering added to the modes' widths. The values by axis within one grain include tunnelling.", "Tunnelling isn't calculated again for the mean values without four-phonon scattering and with one isotope of each element, but is held at 0.34 W/(m K).", "By the fitted force constants, the lowest optical mode at Γ is 59 cm⁻¹, moving the atoms mostly along b, with 80% of its kinetic energy on Cu (51% on Cu5 and 18% on Cu6) and 20% on O; and the lowest mode of the waves that double the cell, at q = (1, 0, 1/2), is 35 cm⁻¹, moving the atoms mostly along b, with 74% of its kinetic energy on Cu (57% on Cu5 and 16% on Cu6) and 26% on O. Under 40 cm⁻¹ the fit can be off by tens of cm⁻¹, and can hide a weak instability. A mode can be low because its atoms are heavy, so these shares needn't show which atom is held most loosely.", "A separate calculation of its harmonic spectrum, by frozen waves, found no imaginary mode at its own wavevectors.", "The remaining notes are on the crystal's structure and ground state.", "The magnetic order is undecided, since the lowest states are too close to rank with confidence."]}, "run_times": {"this_property": ["Drawing of randomly displaced supercells: 3 s on 4 vCPUs (AMD EPYC).", "r²SCAN single point, 146 runs (spin-polarised): from 35 s (45 atoms, 36 k-points) to 4.0 min (75 atoms, 72 k-points) on 16 vCPUs, summing to 3.6 h.", "phono3py and FourPhonon, phonon Boltzmann transport with three-phonon scattering and randomly sampled four-phonon processes, after a fit of force constants to given forces (15 atoms, 378 three-phonon q-points): 8.1 min on 16 vCPUs (AMD EPYC).", "Together these used 59 vCPU-hours."]}}